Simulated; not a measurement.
{"material": "amorphous SiO₂/largely crystalline HfO₂ with an oxide layer of 75% La and 25% Ba", "family": "dipole layers between amorphous silica and largely crystalline hafnia", "design": {"dopant": "La", "codopant": "Ba", "share": 25}, "added_cations_1e14_per_cm2": {"Ba": 1.81, "La": 5.44}, "method": "Learned potentials made this structure. NEP89 quenched the two films, and PET-MAD relaxed them, and then, with every mass set to 25 u, melted the middle of the stack at 5000 K, held it at 3200 K for 4.5 ps, cooled it to 1400 K in 9 ps and then to 100 K, and relaxed it. r²SCAN at 500 eV (PAW, Γ point, dipole correction) then relaxed it for up to 12 steps, towards 0.12 eV/Å. Atoms tagged 0 stayed where the potentials put them, and those tagged 2 moved as one body. The undoped stacks' and crystalline oxides' values were calculated beforehand in the DFT code, with the same PAW files. A threshold shift is the vacuum step of a blank, which is the same stack with a layer of HfO₂, less this stack's.", "check_against_measurements": "This method missed its check: for six elements, differences between mean shifts were 0.32 V off, where 0.25 was allowed and predicting no change gives 0.44. That supports a large change's direction, and not its size. The other quantities are unchecked. No measured shift was compared for Ba.", "limits": "There is no silicon channel, gate metal or fixed charge, and the layer was put at the interface by hand. The potentials have no explicit long-range electrostatics. PET-MAD's energies favour large dipoles more than r²SCAN's do, so it probably exaggerates differences between layers. The slab's free faces can set its gap. The melt's height is fixed by an assumed volume for each oxide, which the added thickness mostly repeats.", "note": "This is one small glass. Its step scatters from glass to glass by 0.6 to 1.2 V, depending on the layer, so only the mean of many is a prediction. A state's shares are as the DFT code divides it among the atoms, and another division would give other shares.", "zero_of_the_shifts": "The blank only adds HfO₂ to HfO₂, which should shift nothing, yet its vacuum step lies 0.26 ± 0.05 V from that of the stack with no layer, for an unknown cause. So the zero of these shifts is unsure by about that much, and those from the blank were mostly more negative than the measured ones.", "threshold_shift_of_all_cells_V": {"mean": -0.888, "standard_error": 0.074, "cells": 128, "mean_from_the_stack_with_no_layer": -0.624}, "r2SCAN": {"vacuum_step_hafnia_less_silica_eV": -1.034, "slab_gap_eV": 3.983, "highest_filled_state_shares": {"Si": 0.0, "O": 0.94, "Hf": 0.04, "La": 0.01, "Ba": 0.0}, "lowest_empty_state_shares": {"Si": 0.0, "O": 0.41, "Hf": 0.56, "La": 0.02, "Ba": 0.0}, "threshold_shift_V": -0.571, "largest_force_left_eV_per_angstrom": 1.26, "dopants": {"Ba": {"effective_coordination_number": 5.96, "oxygen_bond_angstrom": 2.778, "share_of_its_oxygens_on_Si": 0.93, "share_of_its_oxygens_on_Hf": 0.14}, "La": {"effective_coordination_number": 6.01, "oxygen_bond_angstrom": 2.461, "share_of_its_oxygens_on_Si": 0.44, "share_of_its_oxygens_on_Hf": 0.69}}, "Si_O_Si_bridges": 40, "oxygens_on_one_Si": 16, "O_O_bonds": 0}, "structure_from_the_learned_potentials": {"cell_angstrom": [10.5, 10.5, 30.0], "elements": "Si Si O O Si O O Si O Si Si Si O O O O Si Si O O O O Si O O O O O Si O Si O O O O O Si O Si O Si O O O O O O O O O Si O Si Si Si Si O Si O O O O O Si Si O O O O O O Si O Hf O Hf O O O O O O O O O Hf O Hf Hf O O O O O O Hf Hf O Hf Hf O O O O O O Hf Hf O Hf Hf Hf O O Hf O Hf O O Hf O Hf O O Hf Hf O Hf O O O O O O Hf O O O O Hf O Hf O O La La O O O La O O O Ba O Ba O La La O O La O", "tags": "0110000100011010001011010101101001010110101110000001011100011110110101012221211111212112122112121111211222211121222122222222121122211122112211111111111111111111111", "positions_angstrom": [[4.136, 7.156, 6.643], [4.52, 7.663, 14.906], [6.173, 2.558, 12.708], [8.192, 3.64, 8.962], [0.783, 10.255, 6.295], [3.46, 0.611, 9.328], [5.888, 6.121, 8.862], [3.666, 7.984, 11.921], [10.328, 5.417, 8.24], [1.398, 2.364, 6.789], [1.23, 7.497, 6.214], [6.614, 4.097, 12.352], [4.669, 8.945, 15.839], [1.045, 3.868, 6.365], [2.557, 1.362, 11.9], [9.166, 0.664, 9.16], [3.33, 0.616, 7.72], [4.938, 7.411, 9.259], [4.468, 8.189, 13.325], [4.761, 0.127, 7.181], [3.252, 6.739, 15.227], [5.561, 4.658, 11.237], [5.347, 4.935, 7.84], [2.985, 9.329, 11.338], [4.253, 4.158, 8.749], [10.042, 9.555, 15.994], [7.31, 9.97, 7.396], [1.381, 6.205, 10.064], [6.193, 5.083, 15.237], [4.71, 5.647, 6.524], [8.46, 3.049, 10.431], [0.608, 2.029, 8.17], [0.932, 1.259, 5.66], [0.99, 0.271, 10.199], [3.703, 7.352, 8.202], [2.998, 4.32, 11.026], [5.804, 9.42, 7.465], [4.893, 2.325, 10.504], [5.519, 1.071, 17.482], [8.168, 1.87, 7.015], [0.064, 1.395, 9.533], [9.794, 10.191, 6.892], [1.866, 10.167, 14.885], [5.871, 0.053, 11.779], [2.61, 6.782, 12.231], [0.265, 6.257, 5.771], [1.03, 7.616, 7.844], [5.348, 8.243, 6.397], [2.071, 10.156, 7.314], [5.714, 8.797, 8.968], [7.937, 3.423, 7.388], [10.036, 2.542, 10.601], [8.584, 0.428, 7.639], [2.583, 0.311, 10.71], [4.408, 3.864, 10.366], [1.934, 5.507, 11.381], [6.418, 3.913, 7.211], [10.377, 4.962, 6.678], [2.784, 7.264, 5.787], [4.66, 7.363, 10.823], [7.413, 4.849, 16.252], [7.489, 1.763, 10.622], [5.223, 10.08, 18.205], [0.256, 6.779, 9.009], [6.054, 1.553, 11.374], [6.687, 4.958, 13.68], [2.973, 2.084, 7.09], [9.631, 7.607, 9.763], [0.846, 8.879, 5.444], [0.909, 4.948, 12.488], [8.918, 4.305, 6.433], [0.297, 9.868, 14.548], [3.484, 0.604, 24.492], [10.104, 7.602, 23.028], [5.97, 2.352, 22.728], [4.178, 5.922, 19.941], [5.968, 5.851, 22.735], [6.852, 8.725, 19.993], [5.171, 2.17, 18.691], [4.878, 3.925, 20.766], [0.732, 6.152, 18.373], [0.267, 9.253, 18.897], [0.719, 9.35, 22.736], [10.075, 4.386, 20.875], [0.716, 5.853, 22.741], [9.324, 4.751, 16.761], [9.928, 7.628, 20.866], [2.191, 2.353, 24.12], [10.04, 7.934, 17.408], [8.732, 4.101, 24.497], [8.693, 2.357, 22.532], [4.925, 4.19, 15.57], [9.494, 3.128, 18.136], [3.446, 2.359, 22.536], [7.946, 1.048, 19.813], [10.104, 4.102, 23.025], [2.892, 2.968, 19.443], [8.643, 6.497, 18.164], [9.628, 2.507, 20.064], [6.242, 2.388, 20.397], [5.969, 9.351, 22.733], [8.418, 9.156, 17.984], [9.852, 6.496, 15.855], [3.444, 9.35, 22.539], [3.482, 4.102, 24.494], [8.69, 5.851, 22.54], [2.19, 5.851, 24.125], [1.316, 9.311, 20.563], [2.923, 10.029, 19.668], [4.851, 9.415, 20.14], [2.19, 9.35, 24.123], [8.637, 9.649, 19.941], [8.732, 0.604, 24.487], [8.731, 7.602, 24.498], [7.439, 9.35, 24.121], [4.761, 7.564, 20.96], [10.107, 0.602, 23.02], [6.291, 4.101, 24.546], [3.441, 5.851, 22.538], [7.441, 2.353, 24.117], [3.481, 7.601, 24.493], [4.857, 0.602, 23.022], [6.294, 0.604, 24.546], [1.041, 4.1, 24.552], [0.826, 5.973, 20.372], [7.439, 5.85, 24.123], [5.975, 5.953, 19.084], [3.217, 3.298, 16.234], [1.044, 0.603, 24.546], [1.041, 7.604, 24.556], [6.291, 7.602, 24.549], [7.736, 3.606, 20.218], [1.128, 2.373, 19.928], [3.464, 4.563, 18.134], [4.853, 4.102, 23.021], [8.693, 9.348, 22.538], [2.395, 4.77, 20.318], [2.076, 7.492, 20.64], [0.719, 2.354, 22.733], [4.854, 7.6, 23.022], [2.393, 2.126, 17.678], [2.485, 6.268, 17.229], [6.966, 1.172, 16.825], [10.195, 0.359, 20.895], [0.816, 2.622, 13.323], [2.695, 10.043, 17.139], [9.746, 3.386, 15.382], [1.784, 4.778, 16.041], [5.219, 0.651, 20.963], [6.448, 7.761, 17.629], [2.605, 2.567, 14.533], [1.52, 7.978, 16.727], [5.846, 6.727, 15.303], [8.57, 9.145, 11.227], [10.048, 0.764, 14.094], [4.236, 0.56, 13.863], [8.104, 4.064, 11.642], [9.131, 1.338, 16.439], [7.851, 5.907, 20.324], [0.056, 8.653, 13.492], [4.381, 1.306, 16.35], [1.005, 6.628, 14.282], [3.858, 7.286, 18.374]]}, "structure_after_r2SCAN": {"cell_angstrom": [10.5, 10.5, 30.0], "elements": "Si Si O O Si O O Si O Si Si Si O O O O Si Si O O O O Si O O O O O Si O Si O O O O O Si O Si O Si O O O O O O O O O Si O Si Si Si Si O Si O O O O O Si Si O O O O O O Si O Hf O Hf O O O O O O O O O Hf O Hf Hf O O O O O O Hf Hf O Hf Hf O O O O O O Hf Hf O Hf Hf Hf O O Hf O Hf O O Hf O Hf O O Hf Hf O Hf O O O O O O Hf O O O O Hf O Hf O O La La O O O La O O O Ba O Ba O La La O O La O", "tags": "0110000100011010001011010101101001010110101110000001011100011110110101012221211111212112122112121111211222211121222122222222121122211122112211111111111111111111111", "positions_angstrom": [[4.136, 7.156, 6.643], [4.322, 7.756, 14.882], [6.19, 2.705, 12.749], [8.192, 3.64, 8.962], [0.783, 10.255, 6.295], [3.46, 0.611, 9.328], [5.888, 6.121, 8.862], [3.59, 7.995, 11.882], [10.328, 5.417, 8.24], [1.398, 2.364, 6.789], [1.23, 7.497, 6.214], [6.591, 4.243, 12.34], [4.372, 9.133, 15.716], [1.045, 3.868, 6.365], [2.528, 1.402, 11.839], [9.166, 0.664, 9.16], [3.33, 0.616, 7.72], [4.938, 7.411, 9.259], [4.316, 8.254, 13.306], [4.761, 0.127, 7.181], [3.078, 6.783, 15.202], [5.546, 4.726, 11.186], [5.347, 4.935, 7.84], [2.922, 9.341, 11.299], [4.253, 4.158, 8.749], [9.499, 9.72, 15.533], [7.31, 9.97, 7.396], [1.424, 6.174, 9.989], [6.148, 5.311, 15.214], [4.71, 5.647, 6.524], [8.462, 3.117, 10.455], [0.608, 2.029, 8.17], [0.932, 1.259, 5.66], [0.96, 0.286, 10.183], [3.703, 7.352, 8.202], [2.982, 4.308, 11.021], [5.804, 9.42, 7.465], [4.923, 2.349, 10.541], [5.279, 1.553, 17.202], [8.168, 1.87, 7.015], [0.044, 1.424, 9.531], [9.794, 10.191, 6.892], [1.335, 10.944, 14.805], [5.893, 0.16, 11.922], [2.541, 6.79, 12.183], [0.265, 6.257, 5.771], [1.03, 7.616, 7.844], [5.348, 8.243, 6.397], [2.071, 10.156, 7.314], [5.714, 8.797, 8.968], [7.937, 3.423, 7.388], [10.042, 2.594, 10.578], [8.584, 0.428, 7.639], [2.551, 0.32, 10.679], [4.403, 3.874, 10.369], [1.907, 5.494, 11.336], [6.418, 3.913, 7.211], [10.377, 4.962, 6.678], [2.784, 7.264, 5.787], [4.619, 7.382, 10.814], [7.458, 4.984, 16.084], [7.526, 1.814, 10.7], [4.95, 10.631, 18.025], [0.256, 6.779, 9.009], [6.091, 1.641, 11.459], [6.563, 5.21, 13.605], [2.973, 2.084, 7.09], [9.674, 7.612, 9.81], [0.846, 8.879, 5.444], [0.827, 4.95, 12.383], [8.918, 4.305, 6.433], [-0.022, 10.127, 14.244], [3.118, 1.396, 24.235], [9.738, 8.394, 22.772], [5.604, 3.145, 22.471], [3.858, 6.686, 19.712], [5.602, 6.644, 22.479], [6.552, 9.393, 19.792], [5.25, 2.777, 18.29], [4.566, 4.66, 20.487], [0.299, 6.807, 18.214], [0.442, 9.738, 18.396], [0.353, 10.142, 22.479], [9.739, 5.126, 20.632], [0.35, 6.645, 22.485], [9.45, 4.845, 16.347], [9.52, 8.485, 20.554], [1.825, 3.145, 23.863], [9.782, 8.42, 17.135], [8.366, 4.893, 24.24], [8.327, 3.15, 22.276], [4.87, 4.43, 15.569], [9.321, 3.374, 17.841], [3.08, 3.152, 22.279], [7.575, 1.718, 19.83], [9.738, 4.894, 22.768], [2.616, 3.642, 19.356], [8.2, 7.409, 17.916], [9.328, 3.168, 19.819], [6.008, 3.111, 20.095], [5.603, 10.143, 22.476], [8.401, 10.05, 17.901], [9.599, 6.768, 15.655], [3.078, 10.142, 22.283], [3.116, 4.894, 24.238], [8.324, 6.643, 22.283], [1.824, 6.643, 23.868], [1.057, 10.064, 20.253], [2.724, 10.686, 19.47], [4.626, 10.196, 20.006], [1.824, 10.143, 23.867], [8.297, 10.32, 19.88], [8.367, 1.397, 24.23], [8.365, 8.394, 24.242], [7.073, 10.143, 23.864], [4.387, 8.332, 20.724], [9.741, 1.395, 22.763], [5.925, 4.893, 24.289], [3.075, 6.643, 22.282], [7.075, 3.145, 23.86], [3.115, 8.393, 24.236], [4.491, 1.395, 22.765], [5.928, 1.396, 24.289], [0.675, 4.893, 24.295], [0.501, 6.705, 20.209], [7.073, 6.643, 23.866], [5.609, 6.815, 18.789], [3.066, 3.696, 16.141], [0.678, 1.395, 24.29], [0.675, 8.396, 24.299], [5.925, 8.395, 24.292], [7.488, 4.335, 19.772], [0.831, 3.185, 19.814], [3.227, 5.11, 17.919], [4.487, 4.894, 22.764], [8.327, 10.14, 22.281], [2.072, 5.57, 20.027], [1.659, 8.247, 20.635], [0.353, 3.146, 22.476], [4.488, 8.392, 22.766], [2.323, 2.633, 17.696], [2.068, 6.659, 17.098], [6.628, 1.28, 16.355], [9.944, 1.073, 20.565], [0.743, 2.577, 13.186], [2.524, 10.235, 16.967], [9.636, 3.438, 15.041], [1.204, 5.049, 16.11], [4.768, 1.518, 20.708], [6.261, 8.578, 17.364], [2.515, 3.112, 14.374], [1.204, 8.302, 16.206], [5.716, 6.95, 15.323], [8.698, 9.359, 11.298], [9.561, 0.787, 13.485], [4.088, 0.778, 13.809], [8.089, 4.181, 11.624], [8.812, 1.472, 16.192], [7.522, 6.617, 19.984], [0.145, 8.83, 13.255], [4.07, 1.748, 16.161], [0.792, 6.766, 14.095], [3.203, 7.894, 18.226]]}, "run_times": ["melt and quench of 2 cells with the learned potential PET-MAD, 64 runs (163 atoms): 2,052 to 6,384 s each on 4 vCPUs (AMD EPYC, Intel Xeon).", "r²SCAN relaxation, 128 runs (163 atoms): 150 to 1,364 s each on 16 vCPUs (AMD EPYC, Intel Xeon).", "HSE06 single point, 4 runs (163 atoms): 572 to 714 s each on 16 vCPUs (AMD EPYC)."]}